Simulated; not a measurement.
{"formula": "ZrS2", "space_group": "P-3m1", "property": "Seebeck coefficient against doping and temperature", "of": {"carriers": "electrons"}, "method": {"name": "Boltzmann equation at a constant relaxation time, on r²SCAN's bands with spin–orbit coupling and without rVV10", "program": "The DFT code and BoltzTraP2 26.3.1", "known_error": "In our only tests with gaps over 1 eV in r²SCAN, on three oxides and TiCoSb, whose gaps reach 2.2 eV, it fell short of all 14 measured coefficients, typically by a third."}, "notes": ["BoltzTraP2 interpolated the bands from 320 k-points that symmetry leaves distinct, and misses further points near the edges by about 1 meV.", "Each mass is that of one parabolic band with as many electrons and the same conductivity or Seebeck coefficient. Those are of the electrons alone, and count the undoped crystal's own among them.", "The values without an axis are for grains of all orientations side by side.", "While one sign of carrier conducts, the coefficient depends on how the relaxation time changes with energy, and not on its length. The second set of values has scattering in proportion to the density of states, which in doped crystals missed measurements by more, nearly always falling short, and sometimes had the wrong sign.", "Doping only moves the Fermi level in the static crystal's bands, which is crude at 10²¹ per cm³. Phonon drag and polarons are left out, and whether the crystal can be so doped or so heated isn't calculated.", "The remaining notes are on the crystal's structure and ground state.", "A crystal with this formula and space group has been made, but this one began from another, predicted structure, and needn't have the same arrangement of atoms.", "The gap in r²SCAN+rVV10 is typically 20 to 30% too narrow, by our tests."], "caution": "Some of these results are doubtful; see the notes after them.", "values": {"net_doping_per_cm3": [1e+18, 1e+19, 1e+20, 1e+21], "seebeck_coefficient_microvolt_per_K": {"300 K": [-596, -398, -211, -82], "600 K": [-703, -505, -311, -141], "900 K": [-681, -563, -367, -183]}, "seebeck_coefficient_with_scattering_by_density_of_states_microvolt_per_K": {"300 K": [-532, -335, -153, -37], "600 K": [-632, -434, -242, -91], "900 K": [-561, -497, -303, -134]}, "seebeck_coefficient_by_axis_microvolt_per_K": {"a": {"300 K": [-599, -402, -214, -85], "600 K": [-708, -510, -316, -145], "900 K": [-732, -568, -371, -186]}, "c": {"300 K": [-573, -375, -185, -38], "600 K": [-652, -454, -258, -81], "900 K": [-182, -492, -303, -116]}}, "conductivity_over_relaxation_time_1e18_per_ohm_m_s": {"300 K": [0.038, 0.38, 3.8, 34], "600 K": [0.036, 0.36, 3.5, 33], "900 K": [0.037, 0.33, 3.3, 32]}, "conductivity_over_relaxation_time_by_axis_1e18_per_ohm_m_s": {"a": {"300 K": [0.051, 0.51, 5.0, 48], "600 K": [0.049, 0.49, 4.8, 47], "900 K": [0.05, 0.47, 4.7, 45]}, "c": {"300 K": [0.013, 0.13, 1.2, 7.1], "600 K": [0.0093, 0.093, 0.88, 5.8], "900 K": [0.01, 0.067, 0.64, 4.7]}}, "undoped_seebeck_coefficient_microvolt_per_K": {"600 K": -67, "900 K": -55}, "undoped_seebeck_coefficient_with_scattering_by_density_of_states_microvolt_per_K": {"600 K": 213, "900 K": 209}, "undoped_seebeck_coefficient_by_axis_microvolt_per_K": {"a": {"600 K": -697, "900 K": -432}, "c": {"600 K": 870, "900 K": 636}}, "undoped_conductivity_over_relaxation_time_1e18_per_ohm_m_s": {"600 K": 0.0002, "900 K": 0.015}, "undoped_conductivity_over_relaxation_time_by_axis_1e18_per_ohm_m_s": {"a": {"600 K": 0.00018, "900 K": 0.015}, "c": {"600 K": 0.00024, "900 K": 0.016}}, "undoped_carriers_of_each_sign_per_cm3": {"600 K": 2900000000000000.0, "900 K": 2.3e+17}, "fermi_level_above_the_conduction_band_bottom_eV": {"300 K": [-0.11, -0.05, 0.02, 0.14], "600 K": [-0.29, -0.17, -0.04, 0.12], "900 K": [-0.48, -0.31, -0.12, 0.09]}, "conductivity_mass_in_electron_masses": {"300 K": [0.73, 0.74, 0.75, 0.82], "600 K": [0.79, 0.79, 0.8, 0.85], "900 K": [0.84, 0.84, 0.85, 0.89]}, "seebeck_mass_in_electron_masses": {"300 K": [2.2, 2.2, 2.3, 2.8], "600 K": [2.5, 2.5, 2.6, 2.8], "900 K": [2.7, 2.7, 2.7, 2.7]}, "highest_power_factor_over_relaxation_time_1e10_W_per_m_K2_s": {"300 K": 23, "600 K": 66, "900 K": 110}, "doping_at_that_power_factor_per_cm3": {"300 K": 1e+21, "600 K": 1e+21, "900 K": 1e+21}, "seebeck_coefficient_at_that_power_factor_microvolt_per_K": {"300 K": -82, "600 K": -141, "900 K": -183}, "with_a_coefficient_of_at_least_100_microvolt_per_K": {"highest_power_factor_over_relaxation_time_1e10_W_per_m_K2_s": {"300 K": 22}, "doping_at_that_power_factor_per_cm3": {"300 K": 6e+20}, "seebeck_coefficient_at_that_power_factor_microvolt_per_K": {"300 K": -101}}, "gap_of_these_bands_eV": 1.18}, "structure": {"cell": {"a": 3.674, "c": 5.862}, "sites": [["Zr", "1a", 0, 0, 0], ["S", "2d", "1/3", "2/3", 0.2461]], "relaxed_in": "r²SCAN+rVV10", "starting_structure": "a guess, made by putting other elements into another crystal's structure, and relaxing or resizing it with learned potentials"}, "ground_state": {"method": "r²SCAN+rVV10", "program": "dft", "energy_above_hull_meV_per_atom": 0, "magnetic_order": "none"}, "notes_on_the_results": {"notes": ["The undoped crystal's own electrons and holes change the coefficient by 10 μV/K or more up to 10¹⁸ per cm³ at 900 K, and the second set's often at heavier doping and lower temperature too. Those values hang on the gap, and on giving electrons and holes the same relaxation time. r²SCAN usually makes a gap too narrow. HSE06 gives these bands a gap of 1.66 eV.", "The bands have a gap of 1.18 eV, against a gap of 1.18 eV without spin–orbit coupling.", "Within 0.3 eV of their bottom, the conduction bands have minima at L (3 valleys). Valleys with a barrier of under 15 meV between them count as one.", "The undoped values hang on the gap, and the coefficient above all on the assumption that electrons and holes have the same relaxation time. At 600 and 900 K the two sets disagree even in its sign, so the bands alone don't settle it. At 600 K they hold only for a perfect crystal, since a real one's defects can outnumber so few carriers. At 600 K the coefficient can be tens of μV/K off, since the sums count no state over 18 kT from the Fermi level. At 300 K the gap is too wide for the sums to give them.", "The highest power factor is sought among the dopings of 10¹⁷ to 10²¹ per cm³ that give the coefficient the carriers' own sign, and leave the Fermi level within 0.5 eV of the gap. At 300, 600 and 900 K it is still rising at one of those limits. At 300 K its coefficient is under 100 μV/K in size, so the carriers' own conduction of heat would leave a poor thermoelectric.", "The remaining notes are on the crystal's structure and ground state.", "The crystal's relaxation began in space group P-3m1 with 9 atoms in the primitive cell, and ended within 0.03 Å of a smaller cell in that group."]}, "run_times": {"this_property": ["r²SCAN single point, 2 runs (3 atoms): 3 s (144 k-points) and 4 s (700 k-points) on 4 vCPUs (AMD EPYC).", "r²SCAN single point with band energies, 2 runs (3 atoms, 144 k-points): 4 s (bands at 41 k-points) and 6 s (bands at 127 k-points) on 4 vCPUs (AMD EPYC).", "r²SCAN+SOC single point with band energies, 2 runs (3 atoms, 144 k-points): 10 s (bands at 80 k-points) and 10 s (bands at 76 k-points) on 4 vCPUs (AMD EPYC).", "r²SCAN+SOC single point with band energies (3 atoms, 144 k-points, bands at 204 k-points): 7 s on 16 vCPUs (AMD EPYC).", "BoltzTraP2, band interpolation and Boltzmann transport (3 atoms, 5 bands, 320 irreducible k-points): 12 s on 4 vCPUs (AMD EPYC).", "BoltzTraP2, band interpolation and search for valleys (3 atoms, 5 bands, 320 irreducible k-points): 8 s on 4 vCPUs (AMD EPYC).", "Together these used 5.7 vCPU-minutes."]}}